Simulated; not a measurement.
{"formula": "C16H24Br4N2Zn", "space_group": "P1", "property": "effective masses", "method": {"name": "r²SCAN+rVV10 without spin–orbit coupling or phonons, as the bare bands' conductivity masses, averaged over each edge's carriers at 300 K", "program": "The DFT code and BoltzTraP2 26.3.1"}, "notes": ["A carrier's mass is the harmonic mean over directions.", "The distance to the next band is the least at one k-point, among the states within 0.1 eV of the edge.", "A density-of-states mass gives the effective density of states at 300 K, and can lie under the conductivity mass where a band isn't parabolic.", "Values are capped at 50 mₑ. A heavier mass is only rough, and the interpolation's noise can make it far too light.", "Coordinates of k are in the reciprocal axes of the conventional cell.", "The remaining notes are on the crystal's structure and ground state.", "In a crystal of molecules, the gap in r²SCAN+rVV10 was typically 35 to 45% narrower than by G₀W₀ in our tests."], "structure": {"cell": {"a": 7.2, "b": 8.933, "c": 9.086, "alpha": 101.66, "beta": 113.76, "gamma": 95.59}, "sites": [["N", "1a", 0.0039, -0.0063, 0.0007], ["N", "1a", 0.4192, 0.812, 0.7784], ["H", "1a", 0.0525, 0.6806, 0.023], ["H", "1a", 0.0253, 0.1186, 0.5401], ["H", "1a", 0.0784, 0.1659, 0.8312], ["H", "1a", 0.1192, 0.3451, 0.2611], ["H", "1a", 0.1367, 0.5286, 0.7482], ["H", "1a", 0.2287, 0.2634, 0.5598], ["H", "1a", 0.2422, 0.3189, 0.0122], ["H", "1a", 0.3386, 0.516, 0.6844], ["H", "1a", 0.3735, 0.4863, 0.8811], ["H", "1a", 0.3677, 0.019, 0.5952], ["H", "1a", 0.3844, 0.7589, 0.6557], ["H", "1a", 0.3994, 1.0021, 0.294], ["H", "1a", 0.4119, 0.7211, 0.1135], ["H", "1a", 0.5443, 0.1765, 0.7647], ["H", "1a", 0.5673, 0.1674, 0.0376], ["H", "1a", 0.5801, 0.158, 0.3024], ["H", "1a", 0.6322, 1.016, 0.6811], ["H", "1a", 0.6575, 0.9869, 0.3599], ["H", "1a", 0.837, 0.6666, 0.0677], ["H", "1a", 0.815, 0.7018, 0.8751], ["H", "1a", 0.9841, 0.9424, 0.8816], ["H", "1a", 0.9716, 0.2911, 0.4758], ["H", "1a", 0.9744, 0.3153, 0.9125], ["H", "1a", 0.9663, 0.8893, 0.3202], ["Zn", "1a", 0.6445, 0.5833, 0.4518], ["C", "1a", -0.0073, 0.9648, 0.2479], ["C", "1a", 0.0452, 0.1268, 0.3125], ["C", "1a", 0.0572, 0.1511, 0.057], ["C", "1a", 0.0779, 0.219, 0.2146], ["C", "1a", 0.0679, 0.2029, 0.482], ["C", "1a", 0.0896, 0.2417, 0.9459], ["C", "1a", 0.3052, 0.5529, 0.7914], ["C", "1a", 0.3877, 0.7218, 0.872], ["C", "1a", 0.4294, 0.7928, 0.035], ["C", "1a", 0.4817, 0.9687, 0.8317], ["C", "1a", 0.4933, 0.9544, 0.0975], ["C", "1a", 0.5081, 0.0507, 0.7125], ["C", "1a", 0.5174, 0.0417, 0.9924], ["C", "1a", 0.5355, 0.0317, 0.2723], ["C", "1a", 0.9134, 0.7277, 0.0087], ["C", "1a", 0.9707, 0.8978, 0.0893], ["Br", "1a", 0.3126, 0.6603, 0.3799], ["Br", "1a", 0.6818, 0.4693, 0.206], ["Br", "1a", 0.68, 0.4058, 0.6218], ["Br", "1a", 0.9091, 0.8242, 0.6062]], "relaxed_in": "r²SCAN+rVV10", "starting_structure": "a measured one from the Crystallography Open Database"}, "values": {"electron_mass_mₑ": 9.9, "electron_masses_by_direction_mₑ": {"at 3° from c": 4.8, "at 11° from b": 14, "at 7° from the normal to the bc plane": 45}, "electron_density_of_states_mass_mₑ": 8.4, "effective_density_of_conduction_states_at_300_K_per_cm3": 6.1e+20, "conduction_bottom_at": "zone-boundary point k = (0.5, 0, −0.5)", "distance_to_the_next_conduction_band_eV": 0.02, "hole_mass_mₑ": 10, "hole_masses_by_direction_mₑ": {"at 2° from a": 3.8, "at 17° from the normal to the ab plane": 39, "normal to the ac plane": "over 50"}, "hole_density_of_states_mass_mₑ": 12, "effective_density_of_valence_states_at_300_K_per_cm3": 9.8e+20, "valence_top_at": "zone-boundary point k = (0, 0.5, 0)", "distance_to_the_next_valence_band_eV": 0.01}, "ground_state": {"method": "r²SCAN+rVV10", "program": "dft", "energy_above_hull_meV_per_atom": 84, "magnetic_order": "none"}, "notes_on_the_results": {"notes": ["Holes, whose edge lies at the zone-boundary point k = (0, 0.5, 0): 3.78 mₑ at 2° from a, 39.1 at 17° from the normal to the ab plane and 110 normal to the ac plane, with a harmonic mean of 10.0. Their density-of-states mass, with all bands and valleys, is 11.5 mₑ. At the edge's own wavevector, the next band lies 0.08 eV lower. Among the states within 0.1 eV of the edge, that vertical distance falls to about 0.01 eV.", "The remaining notes are on the crystal's structure and ground state.", "Its volume ends 6% smaller than in the measured structure from which it began. The calculation leaves out thermal and zero-point expansion."], "on_the_method": {"known_error": "We have no test on crystals of molecules or on bands as narrow as its electrons' and holes', whose masses depend strongly on the functional, and whose real carriers often hop as small polarons."}}, "run_times": {"this_property": ["r²SCAN+rVV10 single point with band energies, 5 runs (47 atoms, 24 k-points): from 8 s (bands at 1 k-point) to 72 s (bands at 320 k-points) on 16 vCPUs (AMD EPYC), summing to 3.6 min.", "BoltzTraP2, band interpolation and Boltzmann transport (47 atoms, 8 bands, 316 irreducible k-points): 3 s on 4 vCPUs (Intel Xeon).", "Together these used 58 vCPU-minutes."]}}